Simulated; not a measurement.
{"formula": "MnFe3", "space_group": "Fm-3m", "property": "relaxed structure and formation energy", "method": {"name": "r²SCAN", "program": "dft", "known_error": "On magnetic metals in our tests, it missed measured formation enthalpies by 0.08 eV per atom and volumes by 2% on average. Its competing phases and elements may have used any of our builds. Put on one zero, their energies agreed within 0.13 meV per atom in nine of ten, but about one magnetic run in fifty ended in another state."}, "notes": ["A learned potential took the relaxation's first steps, and DFT finished it. No distortion of lower symmetry was looked for, except any that an order of spins or orbitals brings, so the crystal may be unstable against one.", "The hull is built from a list of measured and predicted phases of these elements, in the same method. Most of those were relaxed by a learned potential and then loosely by DFT, which in a few left the potential's cell as it was.", "In our tests the cohesive energies of 22 transition metals missed by 0.4 eV per atom on average, and a compound carries its elements' errors in proportion.", "The states at the Fermi level are averaged over about 0.1 eV.", "A label such as Fe1 counts that element's sites, in the structure's order.", "The formation energy is relative to antiferromagnetic δ-Mn (lower in r²SCAN than its usual form) and ferromagnetic bcc Fe.", "r²SCAN puts the magnetic metals Cr, Fe and Co too low in energy beside many of their compounds, so one that has been made can seem unstable, most of all where that element is among its competing phases. In our tests, the formation energies of CoSb, Co₂P, Zr₂Co, HfCo₂, FeGe, FeSi and Cr₃Si lay about 0.1 to 0.2 eV per atom above measured ones, but those of Pt's alloys with Cr or Fe (CrPt₃, FePt, FePt₃ and Fe₃Pt) lay about as far below.", "r²SCAN can give a metal moments that are too large, or that the real one lacks, and can choose the wrong order."], "caution": "Some of these results are doubtful; see the notes after them.", "values": {"formation_energy_eV_per_atom": 0.119, "energy_above_hull_meV_per_atom": 119, "cohesive_energy_eV_per_atom": 4.19, "band_gap_eV": 0.0, "states_at_fermi_level_per_eV_per_atom": 0.85, "unenhanced_sommerfeld_coefficient_mJ_per_K2_per_mol_of_atoms": 2.0, "density_g_per_cm3": 7.37, "volume_Å3_per_atom": 12.53, "magnetic_order": "ferromagnetic", "kind_of_order_is_decided_in_this_method": false, "net_moment_μB_per_formula_unit": 11.7, "dimensions_of_bonding": 3, "is_polar": false, "nearest_neighbours_Å": {"Fe–Fe": 2.53, "Mn–Fe": 2.53}, "neighbours": {"Mn": "14 Fe (8 at 2.53 and 6 at 2.93 Å)", "Fe1": "8 Fe at 2.53 Å and 6 Mn at 2.93 Å", "Fe2": "10 Fe (4 at 2.53 and 6 at 2.93 Å) and 4 Mn at 2.53 Å"}, "lowest_mixture_of_other_formulas": [{"formula": "Fe", "share_of_atoms": 0.75}, {"formula": "Mn", "share_of_atoms": 0.25}], "energy_above_that_mixture_meV_per_atom": 119}, "structure": {"cell": {"a": 5.853}, "sites": [["Mn", "4a", 0, 0, 0], ["Fe", "4b", 0.5, 0.5, 0.5], ["Fe", "8c", 0.25, 0.25, 0.25]], "relaxed_in": "r²SCAN", "before_relaxation": {"source": "a calculated one from the Alexandria database", "space_group": "I4/mmm", "cell": {"a": 3.482, "c": 7.174}, "sites": [["Mn", "2a", 0, 0, 0], ["Fe", "2b", 0, 0, 0.5], ["Fe", "4d", 0, 0.5, 0.25]]}}, "notes_on_the_results": {"notes": ["The crystal's relaxation moved far from the starting structure.", "The crystal's relaxation began in space group I4/mmm with 4 atoms in the primitive cell, and ended within 0.03 Å of the higher symmetry of space group Fm-3m.", "Another structure of this formula, one built by analogy with a form of ReFe₃, in space group P6_3/mmc, lies 50 meV per atom above the crystal.", "Not all of this formula's structures in our list were calculated, and another may lie nearer to the crystal in energy than the one that is 50 meV per atom higher.", "The relaxed crystal is itself among the listed phases, one built by analogy with a form of VFe₃.", "The magnetic order is undecided, since the lowest states are too close to rank with confidence."]}, "run_times": {"relaxation_and_ground_state": ["The learned potential PET-OMat, first guess at the structure, which DFT may not use (4 atoms): 10 s on 4 vCPUs (AMD EPYC).", "r²SCAN single point, 18 runs (spin-polarised): from 6 s (4 atoms, 200 k-points) to 23 s (8 atoms, 432 k-points, light settings) on 4 vCPUs (Intel Xeon), summing to 3.9 min.", "r²SCAN single point, 3 runs (spin-polarised): from 7 s (16 atoms, 216 k-points, light settings) to 22 s (16 atoms, 480 k-points) on 16 vCPUs, summing to 38 s.", "r²SCAN relaxation, 6 runs (4 atoms, spin-polarised): from 20 s (9×9×9 k-mesh, 7 steps) to 49 s (864 k-points, 14 steps) on 4 vCPUs (Intel Xeon), summing to 3.5 min.", "r²SCAN relaxation, 7 runs (spin-polarised): from 7 s (4 atoms, 16×16×16 k-mesh, 5 steps) to 71 s (16 atoms, 480 k-points, 7 steps) on 16 vCPUs, summing to 3.0 min.", "r²SCAN single point with band energies (4 atoms, 16×16×16 k-mesh, bands at 145 k-points, spin-polarised): 19 s on 4 vCPUs (Intel Xeon).", "Together these used 89 vCPU-minutes."]}}